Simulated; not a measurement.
{"material": "amorphous Y₁O₀.₉₁N₀.₃₉ on Ga₂AsP", "family": "amorphous insulators on silicon, germanium and other cubic channels", "design": {"channel": "Ga2AsP", "host": "Y", "guest": null, "share": 0.2, "nitrogen": 0.3}, "what": "one periodic stack of amorphous Y₁O₀.₉₁N₀.₃₉ and Ga₂AsP(001), with two interfaces", "formula": "Ga48Y54As20N24O57P20", "method": "A stack is periodic, with two abrupt interfaces on Ga₂AsP(001), and has no native oxide, interlayer, hydrogen or fixed charge. Both of the channel's faces end in Ga. The insulator has just enough extra anions to take the electrons of the faces' cut bonds. The channel is an unstrained, ordered cell of eight atoms, and not a random alloy. The insulator was melted and quenched between the faces by the learned potential PET-MAD, with every mass set to 25 u, under restraints that keep the channel whole, its back bonds free of anions, the anions apart and the film unpolarised. Then r²SCAN relaxed it for up to about eight steps at one k-point, with the channel's inner planes held, and lined up the two sides by the potentials at their atoms. The insulator's edges are medians over 6 cells of the glass alone, which PET-MAD quenched and r²SCAN relaxed. They are from PBE0 with 1/ε∞ of exact exchange, in one snapshot of PET-MAD's zero-point and 300 K vibrations. The channel's edges are HSE06's at r²SCAN's lattice, with the valence edge raised as spin–orbit coupling raises r²SCAN's. The code is our DFT code, but for the channel's lattice and spin–orbit shift and the glass's ε∞, which are VASP's.", "check_against_measurements": {"summary": "This method failed its check, against internal photoemission from one group on 12 channels and photoemission from seven groups on silicon. Between channels, a change in the insulator's conduction edge over the channel's valence edge was 0.68 eV off (root mean square), where 0.5 was allowed and predicting no change gives 0.70. A change of insulator was 0.69 eV off for electrons, against 0.64, and 0.87 for holes, against 0.92. Without silica, both were about twice as far off as predicting no change. Against internal photoemission, the conduction edges of insulators other than silica lay 0.5 eV too low on silicon, on average, and 0.5 eV too high on germanium. Barriers for holes were 0.7 eV too high on average, and Al₂O₃'s and HfO₂'s on silicon 0.9 to 2.3 eV too high. Nine of the alloy channels weren't compared, SiGe among them. The channel's gap, which the barrier for electrons subtracts, is unchecked, as are the density, the permittivity and the bonds.", "properties": {}}, "caveats": ["The potential feels no long-range field, and it sets where the ions near the interface end up, and so the interface's dipole. Melting eight pairs again in r²SCAN moved their mean barriers by up to 0.7 eV, and the standard errors leave that out.", "A stack has a gap if r²SCAN gives it over 0.3 eV at its one k-point. The others are averaged in, and the mean is unsound if they are the majority.", "By our own rule, a cell is partly crystallised if its cations' strongest Bragg peak is over half a perfect crystal's. Glassy ones have 0.15 to 0.4 of it, and some lie between.", "The hybrid's gaps of these glasses can miss those of real films by about 2 eV either way. Silica's is 9.9 eV against a measured 8.9 (Afanas'ev and Stesmans, 2000)."], "this_stack": {"electron_barrier_ev": 0.64, "hole_barrier_ev": 0.985, "r2scan_gap_at_one_k_point_ev": 1.047}, "mean_of_all_stacks": {"electron_barrier_ev": 0.742, "hole_barrier_ev": 0.884, "percent_with_a_gap": 100.0}, "partly_crystallised": false, "strongest_bragg_peak_of_the_cations": 0.451, "mean_atom_of_the_channel_faces": {"bonds_to_insulator_anions": 1.875, "bonds_to_insulator_cations": 0.062, "bonds_along_the_face": 0.0, "share_with_under_four_bonds": 0.125}, "largest_force_left_ev_angstrom": 0.545, "quench_ps": 13.8, "structure_from_learned_potential": {"lattice_angstrom": [[11.115, 0.0, 0.0], [0.0, 11.115, 0.0], [0.0, 0.0, 32.693]], "sites_fractional": [["Ga", 0.9679, 0.9486, 0.4183], ["Ga", 0.2505, 0.279, 0.4234], ["Ga", 0.9767, 0.4945, 0.4262], ["Ga", 0.2807, 0.7644, 0.4355], ["Ga", 0.4829, 0.9856, 0.4371], ["Ga", 0.7527, 0.2574, 0.426], ["Ga", 0.4893, 0.4963, 0.4282], ["Ga", 0.7816, 0.7958, 0.4273], ["P", 0.1179, 0.3888, 0.3809], ["As", 0.3731, 0.1256, 0.3883], ["P", 0.1308, 0.8632, 0.3833], ["As", 0.381, 0.6344, 0.384], ["P", 0.6172, 0.372, 0.3851], ["As", 0.8791, 0.125, 0.3826], ["P", 0.622, 0.8817, 0.3862], ["As", 0.8699, 0.6367, 0.3833], ["Ga", 0.0061, 0.2506, 0.3398], ["Ga", 0.2447, 0.0003, 0.3427], ["Ga", 0.0077, 0.7496, 0.3395], ["Ga", 0.2492, 0.5092, 0.3412], ["Ga", 0.5002, 0.2466, 0.3419], ["Ga", 0.7435, 0.0016, 0.3414], ["Ga", 0.5107, 0.7542, 0.3415], ["Ga", 0.7418, 0.4985, 0.3423], ["P", 0.125, 0.125, 0.2975], ["As", 0.375, 0.375, 0.2975], ["P", 0.125, 0.625, 0.2975], ["As", 0.375, 0.875, 0.2975], ["P", 0.625, 0.125, 0.2975], ["As", 0.875, 0.375, 0.2975], ["P", 0.625, 0.625, 0.2975], ["As", 0.875, 0.875, 0.2975], ["Ga", 0.0044, 0.0, 0.255], ["Ga", 0.2456, 0.25, 0.255], ["Ga", 0.0044, 0.5, 0.255], ["Ga", 0.2456, 0.75, 0.255], ["Ga", 0.5044, 0.0, 0.255], ["Ga", 0.7456, 0.25, 0.255], ["Ga", 0.5044, 0.5, 0.255], ["Ga", 0.7456, 0.75, 0.255], ["P", 0.125, 0.375, 0.2125], ["As", 0.375, 0.125, 0.2125], ["P", 0.125, 0.875, 0.2125], ["As", 0.375, 0.625, 0.2125], ["P", 0.625, 0.375, 0.2125], ["As", 0.875, 0.125, 0.2125], ["P", 0.625, 0.875, 0.2125], ["As", 0.875, 0.625, 0.2125], ["Ga", 0.0044, 0.25, 0.17], ["Ga", 0.2456, 0.0, 0.17], ["Ga", 0.0044, 0.75, 0.17], ["Ga", 0.2456, 0.5, 0.17], ["Ga", 0.5044, 0.25, 0.17], ["Ga", 0.7456, 0.0, 0.17], ["Ga", 0.5044, 0.75, 0.17], ["Ga", 0.7456, 0.5, 0.17], ["P", 0.125, 0.125, 0.1275], ["As", 0.375, 0.375, 0.1275], ["P", 0.125, 0.625, 0.1275], ["As", 0.375, 0.875, 0.1275], ["P", 0.625, 0.125, 0.1275], ["As", 0.875, 0.375, 0.1275], ["P", 0.625, 0.625, 0.1275], ["As", 0.875, 0.875, 0.1275], ["Ga", 0.0083, 0.0006, 0.081], ["Ga", 0.2508, 0.2419, 0.0821], ["Ga", 0.005, 0.5013, 0.0838], ["Ga", 0.2482, 0.7469, 0.0841], ["Ga", 0.5136, 0.9937, 0.0845], ["Ga", 0.7477, 0.2459, 0.0847], ["Ga", 0.5029, 0.5001, 0.0861], ["Ga", 0.7515, 0.7456, 0.0859], ["P", 0.1182, 0.3665, 0.0395], ["As", 0.3997, 0.1147, 0.0365], ["P", 0.152, 0.8788, 0.0366], ["As", 0.3738, 0.6178, 0.0408], ["P", 0.6301, 0.3808, 0.0464], ["As", 0.8624, 0.1157, 0.0364], ["P", 0.6326, 0.8627, 0.0423], ["As", 0.8849, 0.6359, 0.0404], ["Ga", 0.9527, 0.2777, 0.9975], ["Ga", 0.3207, 0.9572, 0.9905], ["Ga", 0.0176, 0.7659, 0.9963], ["Ga", 0.2647, 0.4712, 0.9992], ["Ga", 0.5213, 0.2673, 0.999], ["Ga", 0.7598, 0.9552, 0.9919], ["Ga", 0.5257, 0.7248, 0.0002], ["Ga", 0.7385, 0.5118, 0.0022], ["N", 0.6177, 0.6046, 0.97], ["N", 0.2251, 0.4819, 0.9418], ["O", 0.8503, 0.0416, 0.7199], ["N", 0.7015, 0.9161, 0.9408], ["O", 0.4378, 0.6969, 0.5479], ["N", 0.9064, 0.3422, 0.5511], ["O", 0.4394, 0.6429, 0.8919], ["Y", 0.0107, 0.7299, 0.4791], ["Y", 0.7854, 0.626, 0.6353], ["N", 0.979, 0.6326, 0.6265], ["Y", 0.1965, 0.103, 0.7787], ["O", 0.6001, 0.1607, 0.7951], ["Y", 0.5438, 0.8115, 0.501], ["O", 0.5123, 0.9061, 0.7315], ["N", 0.7525, 0.8371, 0.6362], ["N", 0.7772, 0.1949, 0.4774], ["Y", 0.5128, 0.6993, 0.7433], ["Y", 0.7184, 0.0215, 0.6022], ["Y", 0.0077, 0.56, 0.8385], ["Y", 0.3177, 0.0276, 0.8772], ["Y", 0.0483, 0.9114, 0.8364], ["Y", 0.4664, 0.8033, 0.6087], ["Y", 0.284, 0.421, 0.8174], ["Y", 0.2506, 0.267, 0.6932], ["O", 0.4871, 0.372, 0.8129], ["Y", 0.0432, 0.0243, 0.6984], ["O", 0.1172, 0.1053, 0.5499], ["Y", 0.2181, 0.4574, 0.4901], ["N", 0.2009, 0.6708, 0.4746], ["O", 0.5903, 0.2889, 0.9481], ["O", 0.3589, 0.4016, 0.4442], ["O", 0.2534, 0.0517, 0.9474], ["N", 0.7789, 0.3121, 0.7487], ["O", 0.3, 0.2104, 0.628], ["Y", 0.4979, 0.1799, 0.642], ["Y", 0.8185, 0.2413, 0.6836], ["Y", 0.5218, 0.1794, 0.5199], ["Y", 0.0191, 0.497, 0.9477], ["Y", 0.5608, 0.5613, 0.8347], ["O", 0.8262, 0.1895, 0.6176], ["O", 0.9258, 0.9443, 0.8902], ["O", 0.7743, 0.5795, 0.566], ["Y", 0.0677, 0.818, 0.6219], ["Y", 0.4482, 0.5001, 0.6717], ["N", 0.8165, 0.4443, 0.6652], ["Y", 0.08, 0.7389, 0.747], ["Y", 0.734, 0.0162, 0.8793], ["O", 0.4323, 0.985, 0.638], ["Y", 0.0327, 0.4832, 0.6673], ["N", 0.9999, 0.5385, 0.738], ["N", 0.2219, 0.8513, 0.8714], ["O", 0.7129, 0.7589, 0.874], ["O", 0.0684, 0.0263, 0.6316], ["Y", 0.3177, 0.7435, 0.8181], ["Y", 0.2623, 0.0384, 0.5934], ["Y", 0.5452, 0.8222, 0.9072], ["O", 0.0206, 0.9597, 0.4731], ["N", 0.257, 0.833, 0.599], ["O", 0.1119, 0.8366, 0.6884], ["O", 0.9269, 0.9028, 0.9765], ["Y", 0.7841, 0.5214, 0.7364], ["N", 0.5265, 0.0068, 0.8726], ["N", 0.0373, 0.6953, 0.9431], ["Y", 0.4949, 0.5016, 0.5437], ["Y", 0.4847, 0.4876, 0.935], ["O", 0.2554, 0.4517, 0.6665], ["Y", 0.701, 0.9147, 0.6972], ["N", 0.9733, 0.7441, 0.8109], ["O", 0.9275, 0.4485, 0.891], ["O", 0.5971, 0.1747, 0.5814], ["Y", 0.8026, 0.128, 0.7793], ["O", 0.5258, 0.7698, 0.8097], ["Y", 0.2485, 0.2705, 0.9352], ["O", 0.2408, 0.0682, 0.7133], ["O", 0.2307, 0.2978, 0.7613], ["Y", 0.0547, 0.0249, 0.9357], ["Y", 0.9974, 0.5225, 0.5656], ["Y", 0.2425, 0.7227, 0.5415], ["O", 0.1228, 0.1062, 0.8753], ["O", 0.4535, 0.2942, 0.6976], ["O", 0.8381, 0.4031, 0.4405], ["O", 0.5626, 0.5697, 0.4737], ["O", 0.359, 0.0811, 0.5354], ["O", 0.4467, 0.7131, 0.6739], ["Y", 0.7538, 0.5189, 0.4932], ["Y", 0.5402, 0.242, 0.8578], ["O", 0.2016, 0.5964, 0.8509], ["Y", 0.0211, 0.3457, 0.7607], ["O", 0.3382, 0.017, 0.8096], ["O", 0.0167, 0.7439, 0.5453], ["O", 0.2836, 0.7664, 0.7519], ["O", 0.6594, 0.1028, 0.6696], ["Y", 0.5304, 0.9739, 0.8], ["N", 0.8542, 0.4028, 0.9758], ["N", 0.5853, 0.0109, 0.4827], ["O", 0.0827, 0.3752, 0.6107], ["O", 0.7432, 0.9616, 0.8128], ["O", 0.6012, 0.4309, 0.8843], ["O", 0.7802, 0.2095, 0.8726], ["O", 0.3816, 0.351, 0.9805], ["O", 0.9868, 0.1624, 0.8], ["O", 0.5752, 0.5122, 0.7269], ["Y", 0.7573, 0.3574, 0.917], ["O", 0.412, 0.8298, 0.9654], ["O", 0.611, 0.8633, 0.5627], ["O", 0.0829, 0.9461, 0.7688], ["N", 0.3681, 0.8824, 0.4632], ["O", 0.0407, 0.2291, 0.9461], ["O", 0.8385, 0.9801, 0.5521], ["O", 0.7332, 0.5668, 0.8038], ["O", 0.7171, 0.7393, 0.7369], ["Y", 0.8485, 0.7837, 0.9222], ["Y", 0.7326, 0.3467, 0.5847], ["Y", 0.8063, 0.7849, 0.5556], ["Y", 0.1979, 0.0695, 0.493], ["Y", 0.5678, 0.3198, 0.7534], ["Y", 0.7713, 0.7619, 0.806], ["O", 0.3495, 0.2578, 0.8791], ["N", 0.0834, 0.3852, 0.8239], ["Y", 0.9941, 0.2518, 0.8605], ["Y", 0.0037, 0.2018, 0.592], ["O", 0.6396, 0.3834, 0.5263], ["Y", 0.7921, 0.0072, 0.4882], ["Y", 0.2342, 0.6852, 0.9115], ["O", 0.3607, 0.3699, 0.5323], ["O", 0.0348, 0.2453, 0.6977], ["N", 0.155, 0.2558, 0.4705], ["N", 0.7691, 0.7577, 0.4869], ["O", 0.1981, 0.536, 0.5546], ["Y", 0.2797, 0.3885, 0.5965], ["N", 0.9914, 0.5176, 0.4852], ["Y", 0.9522, 0.2926, 0.489], ["O", 0.3934, 0.5756, 0.7947], ["N", 0.4919, 0.4411, 0.6101], ["Y", 0.3332, 0.8887, 0.6971]]}, "structure_after_r2scan": {"lattice_angstrom": [[11.115, 0.0, 0.0], [0.0, 11.115, 0.0], [0.0, 0.0, 32.693]], "sites_fractional": [["Ga", 0.9967, 0.9786, 0.4148], ["Ga", 0.2505, 0.2763, 0.4243], ["Ga", 0.9774, 0.4881, 0.4267], ["Ga", 0.2783, 0.7695, 0.4376], ["Ga", 0.4745, 0.9999, 0.4401], ["Ga", 0.7575, 0.2586, 0.4239], ["Ga", 0.4892, 0.4903, 0.4288], ["Ga", 0.7454, 0.7724, 0.4273], ["P", 0.1183, 0.3873, 0.3812], ["As", 0.3748, 0.1297, 0.3874], ["P", 0.1377, 0.8643, 0.382], ["As", 0.3803, 0.6356, 0.3863], ["P", 0.6177, 0.3713, 0.3844], ["As", 0.8742, 0.1245, 0.379], ["P", 0.6154, 0.8877, 0.3865], ["As", 0.8756, 0.6427, 0.3853], ["Ga", 0.0099, 0.2525, 0.339], ["Ga", 0.2496, 0.0048, 0.3415], ["Ga", 0.0096, 0.7534, 0.3388], ["Ga", 0.25, 0.51, 0.3419], ["Ga", 0.5015, 0.248, 0.341], ["Ga", 0.7406, 0.9966, 0.3397], ["Ga", 0.5076, 0.7513, 0.3416], ["Ga", 0.7412, 0.5003, 0.3426], ["P", 0.125, 0.125, 0.2975], ["As", 0.375, 0.375, 0.2975], ["P", 0.125, 0.625, 0.2975], ["As", 0.375, 0.875, 0.2975], ["P", 0.625, 0.125, 0.2975], ["As", 0.875, 0.375, 0.2975], ["P", 0.625, 0.625, 0.2975], ["As", 0.875, 0.875, 0.2975], ["Ga", 0.0044, 0.0, 0.255], ["Ga", 0.2456, 0.25, 0.255], ["Ga", 0.0044, 0.5, 0.255], ["Ga", 0.2456, 0.75, 0.255], ["Ga", 0.5044, 0.0, 0.255], ["Ga", 0.7456, 0.25, 0.255], ["Ga", 0.5044, 0.5, 0.255], ["Ga", 0.7456, 0.75, 0.255], ["P", 0.125, 0.375, 0.2125], ["As", 0.375, 0.125, 0.2125], ["P", 0.125, 0.875, 0.2125], ["As", 0.375, 0.625, 0.2125], ["P", 0.625, 0.375, 0.2125], ["As", 0.875, 0.125, 0.2125], ["P", 0.625, 0.875, 0.2125], ["As", 0.875, 0.625, 0.2125], ["Ga", 0.0044, 0.25, 0.17], ["Ga", 0.2456, 0.0, 0.17], ["Ga", 0.0044, 0.75, 0.17], ["Ga", 0.2456, 0.5, 0.17], ["Ga", 0.5044, 0.25, 0.17], ["Ga", 0.7456, 0.0, 0.17], ["Ga", 0.5044, 0.75, 0.17], ["Ga", 0.7456, 0.5, 0.17], ["P", 0.125, 0.125, 0.1275], ["As", 0.375, 0.375, 0.1275], ["P", 0.125, 0.625, 0.1275], ["As", 0.375, 0.875, 0.1275], ["P", 0.625, 0.125, 0.1275], ["As", 0.875, 0.375, 0.1275], ["P", 0.625, 0.625, 0.1275], ["As", 0.875, 0.875, 0.1275], ["Ga", 0.0085, 0.0002, 0.0811], ["Ga", 0.2501, 0.2411, 0.0823], ["Ga", 0.0051, 0.5009, 0.0842], ["Ga", 0.2473, 0.7473, 0.0844], ["Ga", 0.5123, 0.9945, 0.0847], ["Ga", 0.748, 0.2451, 0.0854], ["Ga", 0.5024, 0.5005, 0.0866], ["Ga", 0.7509, 0.746, 0.0861], ["P", 0.1155, 0.3647, 0.0406], ["As", 0.3961, 0.1144, 0.0369], ["P", 0.1482, 0.877, 0.0373], ["As", 0.3733, 0.6185, 0.0416], ["P", 0.6294, 0.3799, 0.048], ["As", 0.86, 0.1141, 0.0374], ["P", 0.6306, 0.863, 0.0431], ["As", 0.8845, 0.6352, 0.0408], ["Ga", 0.949, 0.2754, 0.9984], ["Ga", 0.3133, 0.9552, 0.9919], ["Ga", 0.0128, 0.7675, 0.9959], ["Ga", 0.2609, 0.4732, 0.0012], ["Ga", 0.5181, 0.2683, 0.0008], ["Ga", 0.7562, 0.956, 0.9928], ["Ga", 0.5249, 0.7252, 0.001], ["Ga", 0.7361, 0.5103, 0.004], ["N", 0.6174, 0.6037, 0.9717], ["N", 0.2193, 0.4829, 0.9441], ["O", 0.8379, 0.0458, 0.7227], ["N", 0.6927, 0.9164, 0.9422], ["O", 0.417, 0.7047, 0.5474], ["N", 0.886, 0.3452, 0.5505], ["O", 0.433, 0.6443, 0.896], ["Y", 0.0052, 0.7184, 0.4763], ["Y", 0.7733, 0.627, 0.6335], ["N", 0.9662, 0.6292, 0.6253], ["Y", 0.1815, 0.1085, 0.7817], ["O", 0.5883, 0.1676, 0.7977], ["Y", 0.5231, 0.8331, 0.5069], ["O", 0.4994, 0.9066, 0.7343], ["N", 0.7664, 0.8406, 0.6386], ["N", 0.7903, 0.1959, 0.4745], ["Y", 0.5071, 0.7004, 0.7459], ["Y", 0.7062, 0.0169, 0.6041], ["Y", 0.0064, 0.5657, 0.8454], ["Y", 0.3082, 0.0307, 0.8788], ["Y", 0.0375, 0.9089, 0.8382], ["Y", 0.4382, 0.7949, 0.6117], ["Y", 0.2712, 0.4314, 0.814], ["Y", 0.2352, 0.2678, 0.6944], ["O", 0.4662, 0.3745, 0.8164], ["Y", 0.0294, 0.0286, 0.7012], ["O", 0.0993, 0.103, 0.5497], ["Y", 0.2148, 0.4578, 0.4904], ["N", 0.1972, 0.6739, 0.4755], ["O", 0.5849, 0.2908, 0.9497], ["O", 0.3562, 0.4002, 0.4448], ["O", 0.243, 0.0485, 0.9493], ["N", 0.7651, 0.3173, 0.7495], ["O", 0.2894, 0.2109, 0.6296], ["Y", 0.4806, 0.1625, 0.6481], ["Y", 0.8053, 0.2399, 0.6852], ["Y", 0.4973, 0.1928, 0.5274], ["Y", 0.0139, 0.4984, 0.9516], ["Y", 0.544, 0.5654, 0.8378], ["O", 0.8134, 0.1866, 0.6192], ["O", 0.9144, 0.9407, 0.8912], ["O", 0.7605, 0.5832, 0.5636], ["Y", 0.0416, 0.819, 0.6269], ["Y", 0.4289, 0.5054, 0.6741], ["N", 0.7967, 0.44, 0.6618], ["Y", 0.0585, 0.7372, 0.7486], ["Y", 0.7253, 0.0176, 0.8806], ["O", 0.4092, 0.9757, 0.6424], ["Y", 0.0172, 0.4797, 0.6665], ["N", 0.9819, 0.5416, 0.7352], ["N", 0.2121, 0.852, 0.8732], ["O", 0.7019, 0.7559, 0.8754], ["O", 0.0555, 0.032, 0.6339], ["Y", 0.3063, 0.7504, 0.8187], ["Y", 0.24, 0.0363, 0.5979], ["Y", 0.5352, 0.8264, 0.9083], ["O", 0.9982, 0.9442, 0.4684], ["N", 0.233, 0.83, 0.6019], ["O", 0.0897, 0.84, 0.6914], ["O", 0.9205, 0.9027, 0.9773], ["Y", 0.7692, 0.5239, 0.7355], ["N", 0.5174, 0.0101, 0.8744], ["N", 0.0288, 0.6955, 0.9427], ["Y", 0.485, 0.51, 0.5444], ["Y", 0.4804, 0.4877, 0.9379], ["O", 0.238, 0.4505, 0.6675], ["Y", 0.6973, 0.9139, 0.6993], ["N", 0.9604, 0.7404, 0.8133], ["O", 0.9226, 0.4499, 0.8945], ["O", 0.5771, 0.1753, 0.5884], ["Y", 0.7898, 0.1338, 0.7815], ["O", 0.512, 0.7756, 0.8127], ["Y", 0.2436, 0.2679, 0.9411], ["O", 0.2256, 0.0711, 0.7162], ["O", 0.215, 0.3034, 0.7619], ["Y", 0.0461, 0.0234, 0.9352], ["Y", 0.9874, 0.5192, 0.5652], ["Y", 0.2205, 0.7213, 0.5442], ["O", 0.1095, 0.1021, 0.8739], ["O", 0.4399, 0.293, 0.7], ["O", 0.8381, 0.4027, 0.4396], ["O", 0.568, 0.5503, 0.4749], ["O", 0.344, 0.0753, 0.541], ["O", 0.4284, 0.7151, 0.6779], ["Y", 0.7475, 0.4851, 0.4984], ["Y", 0.5268, 0.2443, 0.8608], ["O", 0.201, 0.5988, 0.8523], ["Y", 0.0058, 0.3535, 0.7619], ["O", 0.3273, 0.0227, 0.8111], ["O", 0.0002, 0.7368, 0.5419], ["O", 0.2593, 0.7687, 0.7545], ["O", 0.6485, 0.0928, 0.6713], ["Y", 0.52, 0.9785, 0.8016], ["N", 0.8486, 0.3994, 0.9776], ["N", 0.5707, 0.0278, 0.4869], ["O", 0.0711, 0.374, 0.6092], ["O", 0.7309, 0.9629, 0.8139], ["O", 0.5928, 0.4313, 0.8859], ["O", 0.778, 0.2092, 0.8754], ["O", 0.3791, 0.355, 0.9838], ["O", 0.9726, 0.175, 0.8004], ["O", 0.5622, 0.5141, 0.7264], ["Y", 0.7514, 0.359, 0.9185], ["O", 0.4074, 0.8303, 0.9671], ["O", 0.5972, 0.8607, 0.5684], ["O", 0.0674, 0.9525, 0.772], ["N", 0.3544, 0.8978, 0.4638], ["O", 0.0358, 0.2255, 0.9479], ["O", 0.8227, 0.981, 0.552], ["O", 0.7029, 0.5711, 0.8017], ["O", 0.7084, 0.7421, 0.7384], ["Y", 0.8367, 0.7817, 0.9234], ["Y", 0.7198, 0.3433, 0.5904], ["Y", 0.8005, 0.7858, 0.5537], ["Y", 0.1986, 0.0633, 0.4962], ["Y", 0.5533, 0.3272, 0.7558], ["Y", 0.7587, 0.7613, 0.808], ["O", 0.3427, 0.2457, 0.8862], ["N", 0.0712, 0.3946, 0.8249], ["Y", 0.9867, 0.256, 0.8616], ["Y", 0.9882, 0.202, 0.5922], ["O", 0.621, 0.3709, 0.5321], ["Y", 0.776, 0.0124, 0.489], ["Y", 0.2315, 0.686, 0.913], ["O", 0.3581, 0.3653, 0.5348], ["O", 0.0189, 0.2502, 0.699], ["N", 0.1587, 0.2468, 0.4715], ["N", 0.756, 0.7781, 0.4837], ["O", 0.1893, 0.532, 0.5544], ["Y", 0.2704, 0.3905, 0.598], ["N", 0.9968, 0.5081, 0.4853], ["Y", 0.9575, 0.2881, 0.4906], ["O", 0.386, 0.5829, 0.7936], ["N", 0.4705, 0.4729, 0.6108], ["Y", 0.3178, 0.8876, 0.7017]]}, "definitions": "The barrier for holes is the channel's valence edge less the insulator's, and that for electrons is the insulator's conduction edge less the channel's. By our own rule, the glass's valence edge passes over one filled level for every 20 anions, which in oxides usually puts it 0.2 to 0.7 eV under the highest, and with nitrogen can put it further. Its conduction edge passes over up to as many empty levels that are spread over fewer than ten atoms.", "run_times": ["r²SCAN and HSE06 on the channel's crystal in our DFT code (8 atoms): 49 s on 16 vCPUs (AMD EPYC).", "melt, quench and vibrations of the glass with PET-MAD, 6 runs (99 atoms): 997 to 1,136 s each on 4 vCPUs (Intel Xeon).", "r²SCAN relaxation of the glass in our DFT code, 6 runs (99 atoms): 90 to 743 s each on 16 vCPUs (AMD EPYC).", "levels of the glass in our DFT code, once with HSE06 and twice with dielectric-dependent PBE0, 6 runs (99 atoms): 201 to 365 s each on 16 vCPUs (AMD EPYC).", "melt and quench of the insulator on the channel with PET-MAD, 10 runs (223 atoms): 643 to 2,545 s each on 16 vCPUs (AMD EPYC, Intel Xeon).", "r²SCAN relaxation of the stack in our DFT code, 10 runs (223 atoms): 251 to 680 s each on 16 vCPUs (AMD EPYC, Intel Xeon)."]}